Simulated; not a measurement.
{"formula": "TlGdMnSe3", "space_group": "Cmcm", "property": "magnetic ground state among collinear orders", "method": {"name": "r²SCAN+rVV10", "program": "dft", "known_error": "On insulators without a U in our tests, it told rightly whether a magnet has a net moment or is an antiferromagnet in 124 of 135, missed measured ordered moments by 0.4 μB on average, and gave an order to 9 of 22 that really have none. Its competing phases and elements may have used any of our builds. Put on one zero, their energies agreed within 0.13 meV per atom in nine of ten, but about one magnetic run in fifty ended in another state."}, "notes": ["The moments are spins alone, and a site's is that within a sphere whose radius is about 0.4 of its atom's shortest bond.", "The values with spin–orbit coupling rest on a further run, with no atom moved and the spins started along c. All the others leave it out.", "Without a U, the gap in r²SCAN+rVV10 of a compound with moments on an open d shell can be several times too narrow."], "caution": "Some of these results are doubtful; see the notes after them.", "structure": {"cell": {"a": 4.16, "b": 14.211, "c": 11.08}, "sites": [["Tl", "4c", 0, 0.2531, 0.25], ["Gd", "4a", 0, 0, 0], ["Mn", "4c", 0, 0.5421, 0.25], ["Se", "4c", 0, 0.9375, 0.25], ["Se", "8f", 0, 0.3666, 0.5594]], "relaxed_in": "r²SCAN+rVV10", "starting_structure": "a calculated one from the Open Quantum Materials Database"}, "values": {"magnetic_order": "antiferromagnetic", "kind_of_order_is_decided_in_this_method": true, "net_moment_μB_per_formula_unit": 0.0, "site_moments_μB": {"Gd": [6.99, -6.99], "Mn": [4.11, -4.11]}, "with_spin_orbit": {"sizes_of_spin_moments_μB": {"Gd": 6.96, "Mn": 4.1}}, "without_it_on_the_same_k_points": {"sizes_of_spin_moments_μB": {"Gd": 6.99, "Mn": 4.11}}, "list_of_orders": [{"order": "the ground state's order (spins opposed in all of the Mn–Mn pairs at 4.18 Å, none at 5.68 Å and half of the Gd–Mn pairs at 7.05 Å)", "energy_meV_per_magnetic_atom": -43}, {"order": "spins opposed in all of the Mn–Mn pairs at 4.18 Å, all at 5.68 Å and all of the Gd–Mn pairs at 7.05 Å", "energy_meV_per_magnetic_atom": -35}, {"order": "spins opposed in all of the Mn–Mn pairs at 4.18 Å, all at 5.68 Å and none of the Gd–Mn pairs at 7.05 Å", "energy_meV_per_magnetic_atom": -35}, {"order": "Gd opposed to Mn (spins opposed in none of the Mn–Mn pairs at 4.18 Å, none at 5.68 Å and all of the Gd–Mn pairs at 7.05 Å)", "energy_meV_per_magnetic_atom": -15.3}, {"order": "parallel spins", "energy_meV_per_magnetic_atom": 0}]}, "ground_state": {"method": "r²SCAN+rVV10", "program": "dft", "energy_above_hull_meV_per_atom": 34}, "notes_on_the_results": {"notes": ["By their coarse meshes of k-points, the list's energies can be several meV off.", "Mn spins are opposed in all of the Mn–Mn pairs at 4.16 Å and in none at 5.67 Å. Gd spins are opposed in all of the Gd–Gd pairs at 4.16 Å and in all at 5.54 Å.", "This is the lowest state found from 11 collinear starts. The list's distances and energies, per Gd or Mn atom, are from rougher runs with fewer k-points, on the structure relaxed from parallel spins. With the two compared states relaxed and with the full k-points, this state lies 45 meV per Gd or Mn atom below parallel spins. The list leaves out further states, from −27 up.", "In its magnetic order, a distortion shifts atoms by up to 0.01 Å, which is averaged out in the structure that is given."]}}